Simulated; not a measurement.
{"series": "Ions by the loss of X from B(OtBu)X, in the gas", "what_changes": "the ligand X", "about": "These values are gathered from the members' own records, and the series may have further members that aren't given here. A pair of members is compared in the methods that have both. The methods disagree on it if two put it in opposite orders, each by more than any stated margin, and it's otherwise too close to tell if one is within that margin. Signs are counted likewise. A percentage is null where the mean size is within the margin. Agreement between methods doesn't show that they're right.", "quantities": [{"quantity": "the threshold at 0 K of dissociative attachment, with the electron on what is lost, in eV", "methods_and_checks": ["A threshold is the least energy that an electron has to bring for the parts at rest, with no barrier or resonance calculated, and a negative one means that the step gives out energy. Single points in PySCF, in a triple-zeta basis with diffuse functions (quadruple zeta for CCSD(T)), on ωB97X-D3(BJ) structures, with a shared spin–orbit shift and, unless the value is vertical, zero-point energy. A member may never have been made. Each ion has the lowest form that any start reached. Other isomers weren't searched for, and may lie lower. Thresholds of attachment aren't checked against measurements."], "members": [{"member": "e⁻ + BH(OtBu) → B(OtBu) + H⁻ (X = H)", "ωB97M-V": 1.42, "PBE0-D3(BJ)": 1.87, "r²SCAN-D4": 1.9, "B2GP-PLYP-D3(BJ)": 1.82, "CCSD(T)": 1.51}, {"member": "e⁻ + BMe(OtBu) → B(OtBu) + CH3⁻ (X = Me)", "ωB97M-V": 2.17, "PBE0-D3(BJ)": 2.63, "r²SCAN-D4": 2.63, "B2GP-PLYP-D3(BJ)": 2.38, "CCSD(T)": 2.17}, {"member": "e⁻ + BCl(OtBu) → B(OtBu) + Cl⁻ (X = Cl)", "ωB97M-V": -0.58, "PBE0-D3(BJ)": -0.14, "r²SCAN-D4": -0.07, "B2GP-PLYP-D3(BJ)": -0.38, "CCSD(T)": -0.52}], "agreement": {"margin": 0.05, "all methods": {"on_each_member's_sign": {"agree": 3, "disagree": 0}, "on_each_pair's_order": {"agree": 3, "disagree": 0}}, "PBE0-D3(BJ) against ωB97M-V": {"on_each_member's_sign": {"agree": 3, "disagree": 0}, "on_each_pair's_order": {"agree": 3, "disagree": 0}, "mean_difference": 0.45, "mean_absolute_difference_as_percent_of_the_mean_size": 32.4, "mean_absolute_difference_in_changes_between_members_as_percent_of_their_mean_size": 0.7}, "r²SCAN-D4 against ωB97M-V": {"on_each_member's_sign": {"agree": 3, "disagree": 0}, "on_each_pair's_order": {"agree": 3, "disagree": 0}, "mean_difference": 0.483, "mean_absolute_difference_as_percent_of_the_mean_size": 34.8, "mean_absolute_difference_in_changes_between_members_as_percent_of_their_mean_size": 1.8}, "B2GP-PLYP-D3(BJ) against ωB97M-V": {"on_each_member's_sign": {"agree": 3, "disagree": 0}, "on_each_pair's_order": {"agree": 3, "disagree": 0}, "mean_difference": 0.27, "mean_absolute_difference_as_percent_of_the_mean_size": 19.4, "mean_absolute_difference_in_changes_between_members_as_percent_of_their_mean_size": 7.3}, "CCSD(T) against ωB97M-V": {"on_each_member's_sign": {"agree": 3, "disagree": 0}, "on_each_pair's_order": {"agree": 3, "disagree": 0}, "mean_difference": 0.05, "mean_absolute_difference_as_percent_of_the_mean_size": 3.6, "mean_absolute_difference_in_changes_between_members_as_percent_of_their_mean_size": 3.3}}}, {"quantity": "the threshold at 0 K of dissociative ionisation, in eV", "methods_and_checks": ["A threshold is the least energy that an electron has to bring for the parts at rest, with no barrier or resonance calculated, and a negative one means that the step gives out energy. Single points in PySCF, in a triple-zeta basis with diffuse functions (quadruple zeta for CCSD(T)), on ωB97X-D3(BJ) structures, with a shared spin–orbit shift and, unless the value is vertical, zero-point energy. A member may never have been made. Each ion has the lowest form that any start reached. Other isomers weren't searched for, and may lie lower. The check that follows covers only the members that are marked as within it. On 16 measured thresholds of dissociative ionisation (of halomethanes, three hydrides and three carbonyls), ωB97M-V is off by a mean of 0.25 eV (2.1%), which passes the limit of 3% that was set beforehand, as do its trends."], "members": [{"member": "e⁻ + BH(OtBu) → B(OtBu)⁺ (as loosely held pieces) + H + 2 e⁻ (X = H)", "note": "B(OtBu)⁺ has 1 stretched or broken C–O bond (2.33 Å). Without the long bond, its pieces are BO (Hirshfeld charge +0.15) and C4H9 (Hirshfeld charge +0.85). So this value isn't comparable with an intact ion's.", "ωB97M-V": 10.43, "PBE0-D3(BJ)": 10.49, "r²SCAN-D4": 10.37, "B2GP-PLYP-D3(BJ)": 10.35, "CCSD(T)": 10.54}, {"member": "e⁻ + BMe(OtBu) → B(OtBu)⁺ (as loosely held pieces) + CH3 + 2 e⁻ (X = Me)", "note": "B(OtBu)⁺ has 1 stretched or broken C–O bond (2.33 Å). Without the long bond, its pieces are BO (Hirshfeld charge +0.15) and C4H9 (Hirshfeld charge +0.85). So this value isn't comparable with an intact ion's.", "ωB97M-V": 10.48, "PBE0-D3(BJ)": 10.59, "r²SCAN-D4": 10.29, "B2GP-PLYP-D3(BJ)": 10.35, "CCSD(T)": 10.53}, {"member": "e⁻ + BCl(OtBu) → B(OtBu)⁺ (as loosely held pieces) + Cl + 2 e⁻ (X = Cl)", "note": "B(OtBu)⁺ has 1 stretched or broken C–O bond (2.33 Å). Without the long bond, its pieces are BO (Hirshfeld charge +0.15) and C4H9 (Hirshfeld charge +0.85). So this value isn't comparable with an intact ion's.", "ωB97M-V": 11.25, "PBE0-D3(BJ)": 11.42, "r²SCAN-D4": 11.3, "B2GP-PLYP-D3(BJ)": 11.16, "CCSD(T)": 11.31}], "agreement": {"margin": 0.05, "all methods": {"on_each_member's_sign": {"agree": 3, "disagree": 0}, "on_each_pair's_order": {"agree": 2, "disagree": 1}}, "PBE0-D3(BJ) against ωB97M-V": {"on_each_member's_sign": {"agree": 3, "disagree": 0}, "on_each_pair's_order": {"agree": 2, "disagree": 0, "too_close_to_tell": 1}, "mean_difference": 0.113, "mean_absolute_difference_as_percent_of_the_mean_size": 1.1, "mean_absolute_difference_in_changes_between_members_as_percent_of_their_mean_size": 13.4}, "r²SCAN-D4 against ωB97M-V": {"on_each_member's_sign": {"agree": 3, "disagree": 0}, "on_each_pair's_order": {"agree": 2, "disagree": 0, "too_close_to_tell": 1}, "mean_difference": -0.0667, "mean_absolute_difference_as_percent_of_the_mean_size": 0.9, "mean_absolute_difference_in_changes_between_members_as_percent_of_their_mean_size": 29.3}, "B2GP-PLYP-D3(BJ) against ωB97M-V": {"on_each_member's_sign": {"agree": 3, "disagree": 0}, "on_each_pair's_order": {"agree": 2, "disagree": 0, "too_close_to_tell": 1}, "mean_difference": -0.1, "mean_absolute_difference_as_percent_of_the_mean_size": 0.9, "mean_absolute_difference_in_changes_between_members_as_percent_of_their_mean_size": 6.1}, "CCSD(T) against ωB97M-V": {"on_each_member's_sign": {"agree": 3, "disagree": 0}, "on_each_pair's_order": {"agree": 2, "disagree": 0, "too_close_to_tell": 1}, "mean_difference": 0.0733, "mean_absolute_difference_as_percent_of_the_mean_size": 0.7, "mean_absolute_difference_in_changes_between_members_as_percent_of_their_mean_size": 7.3}}}]}